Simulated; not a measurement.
{"formula": "V2O5", "space_group": "Pmmn", "property": "vacancy", "of": {"defect": "V vacancy", "charge": 0}, "method": {"name": "r²SCAN+rVV10 supercell, relaxed in a fixed cell", "program": "dft", "known_error": "In 25 pure metals the vacancy's energy was 0.3 eV from the measured one on average and up to 1.1 eV off, and five vacancies other than O's in compounds with a gap were 0.2 to 1.1 eV too low; no alloy or metallic compound was checked, and of magnetic compounds only two oxides, whose O vacancies were 0.3 and 0.9 eV too high."}, "notes": ["It is in a supercell of 112 atoms that repeats every 11.0 Å.", "In the compound the chemical potential of V is at most its element's, and wherever it is lower, the vacancy costs less by as much.", "Only the neutral defect was calculated, though in a crystal with a gap a charged one may cost less.", "The remaining notes are on the crystal's structure and ground state.", "A real form can lie above another if it is made at high pressure or temperature. DFT can also misrank two forms, as r²SCAN puts rutile above anatase, and hcp Co above bcc.", "In our tests on thirteen oxides of pentavalent V, the gap in r²SCAN was from 13% narrower than the measured one to 30% wider, and more often wider."], "caution": "The crystal's structure or ground state is in some doubt; see the notes after the results.", "values": {"formation_energy_with_its_atom_put_in_its_element_eV": 11.52, "the_same_with_no_atom_moved_eV": 16.37, "element_as": "bcc V (space group Im-3m)", "change_of_net_moment_muB": 1.0}, "structure": {"origin_choice": 2, "cell": {"a": 3.535, "b": 11.564, "c": 4.222}, "sites": [["V", "4e", 0.25, 0.1018, 0.1118], ["O", "2a", 0.25, 0.25, 1.0064], ["O", "4e", 0.25, 0.1032, 0.4852], ["O", "4e", 0.25, 0.5687, 0.9962]], "relaxed_in": "r²SCAN+rVV10", "starting_structure": "a calculated one from the Materials Project"}, "ground_state": {"method": "r²SCAN+rVV10", "program": "dft", "energy_above_hull_meV_per_atom": 13, "magnetic_order": "none"}, "notes_on_the_results": {"notes": ["Relaxing moves the nearest atoms: 4 O by between 0.57 Å inwards and 0.07 Å outwards. That counts only the distance from the site, and the whole move is up to 1.79 Å. The distances that shorten by 0.4 Å or more, to under 3.6 Å, are 1 O–O from 2.64 to 1.29 Å, 1 O–O from 2.72 to 1.43 Å, 1 O–V from 3.87 to 2.91 Å, 1 O–V from 3.76 to 3.04 Å, 1 O–V from 3.89 to 3.29 Å, 1 O–V from 3.95 to 3.51 Å and 5 more, which may include new bonds.", "The crystal's gap in r²SCAN+rVV10 is 2.05 eV, and the vacancy leaves 1.0 empty states in it, about 1.5 eV above the valence band.", "A learned potential (PET-OMat) gave DFT its first guess. It also pushed the atoms around this vacancy to look for other minima, and found two low ones. One of those led DFT to the form that counts. Such a search can miss a still lower one. Six further starting structures for DFT had a new bond or two between the vacancy's anions. Those gave no clearly lower form. Also relaxed: the same site from a starting structure with bonded anions, 0.17 eV higher (its largest move is O's 1.69 Å and its shortest new contact is O–O at 1.18 Å); the same site from its first guess, 0.44 eV higher (its largest move is O's 1.14 Å and its shortest new contact is O–O at 1.20 Å); the same site from a starting structure with bonded anions, 1.31 eV higher (its largest move is O's 1.18 Å, its shortest new contact is O–O at 1.26 Å and its highest filled level lies about 1.4 eV above the valence band); the same site from a starting structure with bonded anions, 1.52 eV higher; the same site from a starting structure with bonded anions, 2.11 eV higher.", "The remaining notes are on the crystal's structure and ground state.", "The crystal's relaxation moved far from the starting structure.", "The crystal lies 13 meV per atom above another structure of this formula, one from our own calculations in space group P4/n."]}, "run_times": {"this_property": ["The learned potential PET-OMat, relaxations of a supercell with a vacancy (111 atoms, 1 defect position): 7.1 min on 16 vCPUs (AMD EPYC).", "r²SCAN+rVV10 relaxation in a fixed cell, 21 runs (4 k-points): from 44 s (112 atoms, 6 steps) to 4.6 min (111 atoms, spin-polarised, 15 steps) on 16 vCPUs, summing to 42 min.", "r²SCAN+rVV10 single point, 22 runs (111 atoms, spin-polarised): from 34 s (4 k-points) to 2.1 min (16 k-points) on 16 vCPUs (AMD EPYC), summing to 20 min.", "r²SCAN+rVV10 single point, 2 runs (14 atoms): 7 s (32 k-points) and 12 s (128 k-points) on 4 vCPUs (AMD EPYC).", "Together these used 18 vCPU-hours.", "Its runs, timed or not, include those on the perfect crystal, but not any shared ones behind its element's energy."]}}